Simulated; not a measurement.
{"fragment": "Al(CH3)2", "formula": "AlC2H6", "covered_by": "I*, 10 in the cell, or 7.3 a nm²", "face": "γ-TiAl(110)", "about": "Part of a network of reactions for the thermal atomic layer deposition of TiAl on itself. The slab was cut from the crystal at rev-vdW-DF2's lattice (a = 2.808, c = 4.064 Å), and is 8.4 Å thick, with its lowest 57% of atoms held and Al outermost. Its indices are those of the usual four-atom cell, whose a is √2 times that one. In rev-vdW-DF2 it had the lowest surface energy, by only 1 to 3%, of 8 endings of 5 low-index faces that aren't polar, each in its smallest cell, at chemical potentials midway between those of the film's equilibria with its two neighbouring solids. In rev-vdW-DF2's tests of this slab with Cl, CO and an adatom, a finer k-mesh than the energies' moved an energy of adsorption by up to 0.02 eV (1.3%), a wider cell (where the site was the same) by 0.02 eV (1.4%), and more held layers by 0.09 eV (6.0%), where the percentages are of those energies' mean size. The film is taken to be this form of the crystal, though it may grow in another, or be amorphous. The clean slab has no moment in rev-vdW-DF2, but r²SCAN+rVV10 has a magnetic state that is 5 meV an atom lower, which isn't used.", "method": "Plane-wave PAW DFT in our DFT code. rev-vdW-DF2 made the structures and vibrations, from starts that learned potentials proposed, and r²SCAN+rVV10, optB88-vdW and RPBE are single points on those structures. optB88-vdW is close kin to rev-vdW-DF2, so their agreement shows little. RPBE has no dispersion, so it binds large fragments too weakly, to the slab and to each other. A star marks what is adsorbed. Energies are electronic, with no zero-point energy unless they say so. PET-MAD ran with D3 dispersion. The slab is Al48Ti36, with its lowest 48 atoms held, in a cell of 1.37 nm² by 27.5 Å, with a dipole correction. Its k-mesh is 2×2 shifted for structures and 3×3 for energies, which are extrapolated from a Gaussian smearing of 0.2 eV. Each energy had a search for lower electronic states. rev-vdW-DF2's also tested for a magnet, and the other methods have spin only where it found one. In a bond or a structure the slab's atoms are marked (s) and the layer's (l), and z is from the slab's highest atom under the layer alone. Atoms count as bonded within 1.22 times the sum of their covalent radii plus 0.1 Å, and hollows of different stacking aren't told apart. Wavenumbers are with the slab held still, so by the reduced mass the stretch of a bond to one of its atoms is too low, by up to about half where that atom is much the lighter. The layer is held still too, so the stretch of a heavy atom's bond to one of its light atoms can be several times too low. The layer's copies are spectators, and whatever the equation names is added to them. Every structure has that same count, which stay whole on the slab but are arranged anew, and its energy is taken against the layer alone, as its own search arranged it, which needn't be the lowest way. What is added can squeeze the spectators into the rest of a small cell, which can cost more than on a wide face at this coverage. Only a metal atom that is added, bare or in a complex, may bond to spectators, and not if one of its ligands is their like. Any other bond to one counts as another species, and so as another step. Whether such a layer would form, or last at a process's temperature, isn't tested here.", "the_layer_alone_in_rev-vdW-DF2": {"copies_by_their_bonds": {"I to 1 Al": 4, "I to 2 Al": 4, "I to 1 Al and 2 Ti": 1, "I to 2 Al and 2 Ti": 1}, "it_rebuilds_the_face": "It moves atoms of the slab by up to about 1.8 Å."}, "known_errors": ["Against 9 binding energies of H, O and small molecules on Ru, Rh and Ir, derived from measurements, the mean absolute error was 0.33 eV (29% of the mean size) in rev-vdW-DF2, 0.49 (43%) in r²SCAN+rVV10, 0.33 (29%) in optB88-vdW and 0.29 (25%) in RPBE. In rev-vdW-DF2, all of them were too strong. RPBE's error is mostly that of NH₃ and two alkanes, which it binds too weakly or not at all. In rev-vdW-DF2, 7 differences between them of over 0.2 eV (0.61 on average) were 25% off, and 100% had the right sign. So rev-vdW-DF2 missed our pass mark (0.2 eV and 25%, with differences under 50% off and 85% right in sign). Trends between faces are barely tested. No measured case had a halogen, a precursor or a large ligand, or was on Mo or a compound.", "In all 26 whole reactions that were checked against tabulated enthalpies (of metal halides, carbonyls and RuO₄), all four methods put the way from the gaseous precursor to the film too far uphill, by a mean 1.6 to 1.9 eV a molecule (47% to 57% of the mean size). Their spread doesn't show this error, and how it's shared among the steps is unknown.", "That check is of clean faces. Among spectators only two values were checked, water's binding among O on Ru and CO's barrier to burning among O on Rh (with 0.44 of a layer, against the measured 0.5), and the mean absolute error was 0.18 eV (20% of the mean size) in rev-vdW-DF2, 0.33 (37%) in r²SCAN+rVV10, 0.18 (21%) in optB88-vdW and 0.27 (30%) in RPBE. These are too few for a pass.", "A lower arrangement may exist. A fragment that is no step's reactant has seldom had such a start.", "Of 161 random states and tops on covered faces, a search twice as long from another seed found one lower by over 0.1 eV for 29 (18%), by 1.12 eV at most, and only a higher one for 25. It found one for 1 of the 2 that had none.", "In 14 random cases with no spin in the narrower cells, VASP's r²SCAN+rVV10 gave the saddles' heights over their two ends within 0.008 eV of this program's on average (1.0% of their mean size), and 0.04 eV at worst."], "search": "The learned potential PET-MAD relaxed 124 starts, and then 80 changes to the lowest. Some were set aside, as one of the slab's atoms left its site (14 starts); a spectator rose out of contact with the slab (13 starts); two spectators came within bonding distance (5 starts); it broke up (1 start). Another learned potential relaxed the lowest again. DFT relaxed 5 of the proposed structures.", "reaction": "Al(solid) + 2 CH4(g) → Al(CH3)2* + H2(g)", "its_energy_eV": {"covered": {"r²SCAN+rVV10": 0.9, "optB88-vdW": 0.65, "RPBE": 1.51, "signs": "agree"}, "clean": {"rev-vdW-DF2": 0.55, "r²SCAN+rVV10": 0.59, "optB88-vdW": 0.42, "RPBE": 1.12}}, "rise_from_the_clean_face_eV": {"r²SCAN+rVV10": 0.31, "optB88-vdW": 0.23, "RPBE": 0.39, "signs": "agree"}, "in_rev-vdW-DF2": {"bonded": "it lies clear of the slab; Al to a spectator's I (×2)", "bonded_on_the_clean_face": "Al to 4 Al and 1 Ti", "bonds_to_the_slab_Å": "none, and the nearest contact is 3.65 Å", "own_bonds_Å": {"Al1–C2": 1.96, "C2–H3": 1.1, "C2–H4": 1.1, "C2–H5": 1.1, "Al1–C6": 1.96, "C6–H7": 1.1, "C6–H8": 1.1, "C6–H9": 1.1}, "bader_charge_e": 0.74, "bader_charges_e": {"Al1": 2.18, "C2": -0.72, "H3": 0.0, "H4": 0.01, "H5": 0.0, "C6": -0.72, "H7": -0.02, "H8": 0.0, "H9": 0.0}, "work_function_eV": {"the_layer_alone": 4.97, "with_it": 4.83}, "wavenumbers_cm-1": "43 98 109 114 120 125 154 194 215 555 596 620 669 696 708 1175 1182 1392 1393 1397 1403 2925 2930 2996 3002 3002 3012", "to_the_nearest_spectators_Å": ["Al1–I(l) 2.71", "Al1–I(l) 2.71", "H7–I(l) 3.16"], "structure_Å": "Al1 0.00 0.00 3.25; C2 0.65 1.03 4.79; H3 -0.19 1.32 5.43; H4 1.17 1.94 4.48; H5 1.34 0.43 5.39; C6 -1.02 -1.67 3.26; H7 -1.37 -1.94 2.25; H8 -1.91 -1.57 3.90; H9 -0.43 -2.52 3.64; I(l) 2.26 -0.39 1.82; I(l) -1.56 1.76 1.90; I(l) -2.90 -4.63 1.63"}, "notes": ["Al(CH3)2* is bound differently on the clean face (Al to 4 Al and 1 Ti), so the two faces' values are of unlike states."], "doubts": ["Some of these results are doubtful; see the notes after them."], "notes_on_the_results": {"doubts": ["Al(CH3)2*, with the layer, moves an atom of the slab by about 1.47 Å, so it doesn't simply lie on the face as that was cut.", "In rev-vdW-DF2 2 of 5 starts of Al(CH3)2* didn't stay as they were. The lowest of those moved an atom of the surface by 2.5 Å, 0.65 eV below the given state, which may be short-lived.", "In rev-vdW-DF2 5 of 7 starts of Al(CH3)2* on the clean face didn't stay as they were. The lowest of those became Al(CH3)* + CH3*, 0.29 eV below the given state, which may be short-lived."]}, "run_times": ["a search for a fragment's layers with the learned potential PET-MAD (98 atoms): 3,513 s on 16 vCPUs (AMD EPYC).", "anneals by molecular dynamics, and relaxations with a learned potential, and not DFT (94 atoms): 126 s on one shared H100.", "relaxations with a learned potential, and not DFT, 2 runs (94 to 103 atoms): 2 s each on one shared H100.", "rev-vdW-DF2 relaxation of a slab in our DFT code, 10 runs (94 to 103 atoms): 101 to 487 s each on 16 vCPUs (AMD EPYC, Intel Xeon).", "rev-vdW-DF2 single point on a slab in our DFT code, with a search for lower electronic states, 6 runs (94 to 103 atoms): 28 to 891 s each on 16 vCPUs (AMD EPYC, Intel Xeon).", "a search for a fragment's poses with the learned potential PET-MAD (93 atoms): 303 s on 16 vCPUs (AMD EPYC).", "a search for a fragment's poses among spectators with the learned potential PET-MAD (103 atoms): 1,030 s on 16 vCPUs (AMD EPYC).", "r²SCAN+rVV10 single point on a slab in our DFT code, with a search for lower electronic states, 3 runs (94 to 103 atoms): 144 to 575 s each on 16 vCPUs (AMD EPYC, Intel Xeon).", "optB88-vdW single point on a slab in our DFT code, with a search for lower electronic states, 3 runs (94 to 103 atoms): 50 to 149 s each on 16 vCPUs (AMD EPYC, Intel Xeon).", "RPBE single point on a slab in our DFT code, with a search for lower electronic states, 3 runs (94 to 103 atoms): 46 to 53 s each on 16 vCPUs (AMD EPYC).", "rev-vdW-DF2 force constants of an adsorbate by finite differences in our DFT code, 2 runs (103 atoms): 963 to 988 s each on 16 vCPUs (Intel Xeon)."]}